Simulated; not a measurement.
{"defect": "a dangling bond on O, backed by three Hf", "passivant": "F in place of the O", "place": "2.0 Å into the amorphous HfO₂ from interface 1, monolayer MoS₂ under amorphous HfO₂", "stack": "amorphous HfO₂ on monolayer MoS₂", "series": ["one dangling bond's passivants (at H191, a dangling bond on O, backed by three Hf) in a stack of amorphous HfO₂ on monolayer MoS₂, by the passivant", "F in place of the O on the dangling bonds in a stack of amorphous HfO₂ on monolayer MoS₂", "F in place of the X (X is the site's own atom), at the dangling bond that H191 leaves in a stack of amorphous HfO₂ on monolayer MoS₂, and in stacks of the same bonding, by the sheet's metal"], "model": "The clean cell has 198 atoms and is 12.7 × 11.0 Å in the plane. It repeats 6 Å of monolayer MoS₂ and 13 Å of amorphous HfO₂, with no vacuum. The periodic stack alternates unstrained monolayer MoS₂ with amorphous HfO₂, whose outermost O atoms are 11 Å apart, across van der Waals gaps. One S atom has a weak bond of 2.9 Å to an exposed Hf. The oxide's faces have 2.9 hydroxyl groups per nm². The oxide was melted and quenched alone, between flat walls, on the learned potential NEP89, and then annealed on the learned potential PET-MAD, while a restraint kept the film from polarising along the normal. This one was chosen from 8 that r²SCAN+rVV10 relaxed, by their energies, gaps, built-in fields and odd coordinations. r²SCAN+rVV10 aged it by keeping whichever of 252 local disturbances lowered it without ordering the glass further, and relaxed its atoms and its period. It is one model of many possible local structures.", "method": "Plane-wave PAW DFT in our DFT code, with waves that fade out about a cutoff of 510 eV and end at 561, the one k-point (¼, ¼, ¼) and 0.01 eV of Gaussian smearing. The meta-GGA r²SCAN and the screened hybrid HSE06 each relaxed all the atoms, at a fixed lattice. In this stack r²SCAN has rVV10 and HSE06 has D3(BJ), and the others have no dispersion. In the model that corrects for periodic images, the sheet has its bulk crystal's permittivities over one layer's spacing, and a further 0.6 Å of vacuum, with smoothed edges, parts it from the insulator on each side. That width was fitted to the far atoms' potentials in 58 charged states of such stacks with glasses, and in five with h-BN. The learned potential PET-MAD, which knows no charge, relaxed 10 starts of the bare defect and 12 with the passivant, and proposed their forms. Rough neutral single points, and then the relaxed states' orbitals, suggested which charges could be stable with the Fermi level between about -0.8 and 3.7 eV on HSE06's scale below. No charge past ±4 was tried, nor past ±2 in a cell that differs from the clean one only by an O atom or an added H. r²SCAN relaxed the likeliest forms, and any that were built by rule, with the charge +3, +2, +1, 0 or −1 when bare and 0 with the passivant. HSE06 relaxed the lowest of them, and further starts. Each charge's lowest state was then solved again with a free spin and a search for lower electronic states. A charge counts only if it stays at the defect, and its periodic images are removed by this study's own solution of Komsa and Pasquarello's model for layered dielectrics. The single points are only of the charges that HSE06 holds. So small a cell can't show a shallow level. A layer's band edges are calculated apart, in the same functional on a k-mesh, and lined up by the potential at its inner atoms. They are the bulk material's, and lack a thin layer's confinement, though a monolayer's are those of the lone sheet. A crystal's have r²SCAN's shift from spin–orbit coupling, which nothing else has, and a glass's lie in the tails of its bands. No energy has vibrations or temperature.", "known_errors": "Against 10 measured activation energies of H₂'s reaction with dangling bonds and of the H's loss, with zero-point terms, HSE06 was 0.35 eV off on average (16% of their size). That missed our marks, but beat predicting no change between like cases. The others' mean misses were: HISS 0.36 eV (17%), r²SCAN 0.39 eV (18%). At the Si and Ge of a channel, its barriers counted from H₂ in the gas were on average 0.33 eV too low (21%), and its energies to free an H atom 0.48 eV too high (18%). Some of the measured barriers count from H₂ dissolved in the oxide, which could move that first error by 0.1 eV (6%) either way. Those are all in Si, SiGe, SiC or SiO₂, and no other material's, passivant's or step's energy was checked. r²SCAN's anharmonic X–H stretches were on average 2.6% from 12 measured ones, some of them on free surfaces. That failed our check, as it did no better between like cases than predicting no change. Against 10 measured levels of dangling bonds at Si and SiC under SiO₂, HSE06 was 0.58 eV off on average (28% of the gap). That failed our check, as it did no better between like cases than predicting no change. On Si its +1/0 levels were on average 0.31 eV too low (28%), and its 0/−1 levels 0.13 eV too high (12%). On SiC those of a C adatom over a second-layer C, which may not be the measured centre, were 2.01 eV too high (62%). Against 46 measured levels of main-group defects in bulk crystals, placed in the middle of such stacks' channels, HSE06 gave a value for 43, and was 0.13 eV off on average (7% of the gap). That missed our marks, but beat predicting no change between like cases. Against 24 measured levels of transition metals placed likewise, HSE06 was 0.18 eV off on average (13% of the gap). That passed our check. Against 9 measured levels in insulators, which are less surely assigned, HSE06 gave a value for 7, and was 0.54 eV off on average (8% of the insulator's calculated gap), mostly too low. That missed our marks, but beat predicting no change between like cases. Against 36 measured valence offsets at insulators, HSE06 was 0.73 eV off on average (36% of their size), mostly too low. That missed our marks, but beat predicting no change between like cases. HSE06's isotropic hyperfine couplings were a median of 22% from 9 measured ones. That missed our marks, but beat predicting no change between like cases. A 4×4 k-mesh moved r²SCAN's formation energies of seven defects by up to 0.03 eV (about 1%) in a stack on Si that is 12 Å wide, and a Si vacancy's by 0.18 eV (about 5%) in one of 11 Å. The search for forms had one round unless the method says two, and it can miss a lower one, above all in a glass. After one round, a harder search put some charge over 0.1 eV lower in r²SCAN in 18 of 70 random defects, by 0.55 eV on average (19% of those formation energies) and up to 1.3. After two, a third round did so in 8 of 50 others, by 0.47 eV on average (23% of those formation energies) and up to 1.0. A state with fewer than two unpaired electrons had our DFT code's light search for lower electronic states, and its standard one lowered none of 180 such states. In 139 defects, VASP's r²SCAN levels on the same structures differed by 0.02 eV on average (0.8% of the first layer's HSE06 gap). In 73 cases drawn at random, a wider search from another seed found a passivated form over 0.1 eV lower in r²SCAN for 21, by up to 3.44 eV (74% of its binding energy). In 69 cases, VASP's r²SCAN binding energy on the same structures differed by 0.03 eV on average (0.5%).", "notes": ["Bare: The defect may have further levels in its own layer's wider gap, since a charge whose orbital lies in the bands of monolayer MoS₂ can't be kept on it here.", "Bare: A level within about 1 eV of an edge of amorphous HfO₂ may be that of a carrier which the glass traps by itself, beside the defect.", "With the passivant: No other charge was run, as no form had an orbital at the defect that could take one in that range. This cell can't show a shallow level.", "With the passivant: The defect may have further levels in its own layer's wider gap, since a charge whose orbital lies in the bands of monolayer MoS₂ can't be kept on it here."], "conventions": "Edges, levels and orbitals count from each functional's own valence edge of monolayer MoS₂, where that layer comes nearest to the bare defect. A built-in field makes that edge vary with depth, which moves any energy that changes the charge. A binding energy is what it takes to remove the passivant, and a reaction energy is negative where passivation gives energy off. An energy at an edge or at mid-gap has the Fermi level there in monolayer MoS₂, and each defect in its lowest held charge. Atoms keep their numbers in the clean stack, added ones follow those, and z runs across the layers. Each near atom is at its periodic image nearest the defect, so a bond may cross the cell's edge. An IAO charge is an atom's charge in our DFT code's intrinsic atomic orbitals.", "band_edges_eV": {"HSE06": {"monolayer MoS₂": {"valence": 0.0, "conduction": 2.12}, "amorphous HfO₂": {"valence": -0.83, "conduction": 4.72}}, "HISS": {"monolayer MoS₂": {"valence": 0.0, "conduction": 2.14}, "amorphous HfO₂": {"valence": -1.27, "conduction": 5.09}}, "TASK": {"monolayer MoS₂": {"valence": 0.0, "conduction": 1.76}, "amorphous HfO₂": {"valence": -0.37, "conduction": 4.95}}, "r²SCAN": {"monolayer MoS₂": {"valence": 0.0, "conduction": 1.73}, "amorphous HfO₂": {"valence": -0.43, "conduction": 3.99}}}, "reaction_energy_at_mid-gap_eV": {"exchanging atoms with F₂ molecules and O₂ molecules": {"HSE06": -2.26, "HISS": -2.5, "r²SCAN": -2.02}}, "effect on the gap of monolayer MoS₂": {"bare, it has a deep level in the gap; with the passivant, it is neutral across the gap": ["HSE06", "HISS", "r²SCAN"]}, "lowest_held_charges_as_the_Fermi_level_rises_through_that_gap": {"passivated": {"HSE06": ["0"], "HISS": ["0"], "r²SCAN": ["0"]}}, "charge_transition_levels_eV": {"passivated": "No deep level was found."}, "agreement_of_the_functionals": {"all_give_the_reaction_with_the_elements_one_sign": true, "all_give_one_effect_on_the_gap": true}, "bare_at_mid-gap_in_HSE06": [{"charge": "−1", "net_spin_moment_mu_B": 0, "atoms": [{"atom": "O155", "bonds_angstrom": {"Hf70": 2.154, "Hf59": 2.154, "Hf53": 2.31}, "bond_angles_degrees": [102.1, 113.3, 134.9], "iao_charge": -0.88, "iao_charge_in_the_clean_stack": -0.85}], "largest_move_of_a_host_atom_angstrom": {"within 5 Å": 0.29, "beyond": 0.15}, "included_correction_for_periodic_images_eV": 0.06}], "passivated_in_HSE06": [{"charge": "0", "net_spin_moment_mu_B": 0, "atoms": [{"atom": "F199", "bonds_angstrom": {"Hf59": 2.22, "Hf70": 2.226}, "bond_angles_degrees": [124.0], "iao_charge": -0.56}], "new_bonds_angstrom": {"Hf59–F199": 2.22, "Hf70–F199": 2.23}, "largest_move_of_a_host_atom_angstrom": {"within 5 Å": 0.15, "beyond": 0.08}, "included_correction_for_periodic_images_eV": 0.0, "near_atoms_angstrom": {"F199": [0.0, 0.0, 0.0], "Hf59": [0.35, 1.62, 1.47], "Hf70": [1.5, -1.57, -0.5], "O120": [-1.77, 1.45, 1.44], "O126": [1.22, -2.11, 1.4], "O99": [1.74, 2.27, 0.24], "Hf53": [-2.86, -0.21], "O128": [2.83, -0.2, -0.75], "O137": [-0.13, -2.9, -0.71], "O157": [-1.84, -2.06, 1.16], "O132": [1.79, 0.4, 2.51], "O180": [-0.77, -0.17, 3.05], "Hf56": [1.0, -1.22, 3.26], "S33": [-0.03, 1.42, -3.45], "H192": [-0.26, -3.54, -1.41], "O167": [-0.22, 3.63, 1.35], "Hf60": [-0.19, -3.69, 1.32]}}], "run_times": ["r²SCAN relaxation in our DFT code, 8 runs (197 to 198 atoms): 98 to 1,019 s each on 16 vCPUs (AMD EPYC).", "search of the defect's forms with the learned potential PET-MAD, 2 runs (197 atoms): 122 to 124 s each on 16 vCPUs (AMD EPYC).", "r²SCAN single point with a search for lower states in our DFT code, 3 runs (197 to 198 atoms): 278 to 454 s each on 16 vCPUs (AMD EPYC).", "r²SCAN rough single points on the proposed forms in our DFT code, 3 runs (197 atoms): 36 to 205 s each on 16 vCPUs (AMD EPYC, Intel Xeon, Intel Xeon 6975P-C).", "HSE06 relaxation in our DFT code (198 atoms): 648 s on 16 vCPUs (AMD EPYC).", "HSE06 single point with a search for lower states in our DFT code, 3 runs (197 to 198 atoms): 53 to 58 s each on one H200.", "HSE06 relaxation in our DFT code, 2 runs (197 atoms): 32 to 43 s each on one H200.", "HSE06 relaxation in our DFT code, 2 runs (197 atoms): 23 to 43 s each on one H100.", "HISS single point with a search for lower states in our DFT code, 2 runs (197 atoms): 81 to 85 s each on one H200.", "HISS single point with a search for lower states in our DFT code, 2 runs (197 to 198 atoms): 85 to 92 s each on one H100.", "TASK single point with a search for lower states in our DFT code, 3 runs (197 to 198 atoms): 251 to 605 s each on 16 vCPUs (AMD EPYC).", "r²SCAN relaxation in our DFT code, 5 runs (197 to 198 atoms): 15 to 31 s each on one H100.", "r²SCAN single point with a search for lower states in our DFT code (197 atoms): 25 s on one H100.", "HSE06 single point with a search for lower states in our DFT code (197 atoms): 56 s on one H100."]}